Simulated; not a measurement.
{"material": "A free film of monoclinic (P2₁/c) ZrO2 with (111) faces, 5 layers of cations thick, at -3% biaxial strain, bare", "series": ["A free film of monoclinic (P2₁/c) ZrO2 with (111) faces, 5 layers of cations thick, bare. What changes is the strain.", "A free film of a compound in the phase monoclinic (P2₁/c) with (111) faces, 5 layers of cations thick, at -3% biaxial strain, bare. What changes is the compound.", "A free film of ZrO2 with faces that come from the fluorite cube's {111}, 5 layers of cations thick, at -3% biaxial strain, bare. What changes is the phase and its face."], "method": "Plane-wave PAW DFT in VASP 6.6.1, with static nuclei and a 600 eV cutoff, on a neutral periodic film of Zr20O40 with 14 Å of vacuum and a dipole correction. It was cut from the crystal's r²SCAN+rVV10 structure (indexed on a cell of 5.130, 5.234 and 5.291 Å at 90.0°, 99.1° and 90.0°), with a face of 7.108 × 7.219 Å at 115.0°. Energies are on a 1×2 k-mesh that is shifted off Γ. Levels are on a 2×2 one with Γ, which can miss a band's edge, and so are HSE06's energies, as differences from r²SCAN+rVV10's. One-shot HSE06 is HSE06's energy and levels on r²SCAN+rVV10's orbitals, without self-consistency. There is no vibrational energy, substrate or electrode. The learned potential PET-MAD, with an electrostatic term of ours, relaxed 267 arrangements of a face on 1 cut between the layers of cations, with the inside held, and then 10 whole films. It also relaxed 4 starts made from the forms that like films take at another thickness or strain, in a smaller cell or in a like compound. This film comes from such a start. With steps from PET-MAD, r²SCAN+rVV10 relaxed 2 structures, and this is the lowest that keeps the phase. The others ended +0.19 eV from it. No larger cell was searched, and no other phase unless this film or a like one fell into it. Every atom was free, with no symmetry. The other functionals' values are single points on that structure and on its crystal's. Quantum ESPRESSO's are from its version 7.5, on PseudoDojo's norm-conserving files at 90 Ry. By our own marks, a film keeps its phase if at most a twentieth of its middle layers' bonds break, as few are new, and as vectors they lie within 0.42 Å of the crystal's on average. A bond that moves by over 1.2 Å counts as broken.", "known_errors": ["r²SCAN+rVV10's bare surface energies, as means over Wulff shapes, against 17 measured on oxides, nearly all by calorimetry on powders: 28% off on average (our mark is 25%), and 7 are too large in size; the changes between them are 79% off (mark 50%), and 37 of 49 go the right way. This missed our marks. The measurements disagree too: monoclinic ZrO2 has 3.45 J/m² by its heat of solution (Radha et al., 2009), and 1.93 by that of adsorbing water (Drazin and Castro, 2015).", "r²SCAN+rVV10's shifts of the outer atoms, against 18 from diffraction on TiO2, Al2O3, MgO and ZnO: 64% off on average (our mark is 40%), and 12 are too large in size; 16 of 18 have the right sign. This missed our marks.", "The crystals' ionisation energies in HSE06, one-shot or self-consistent, against 9 from photoemission on oxides and GaN: 7% off on average (our mark is 10%), and 3 are too large in size; the changes between them are 71% off (mark 50%), and 24 of 27 go the right way. This missed our marks.", "A search with twice the effort, from another seed, found a lower form, by over 0.02 J/m², in 0 of 40 bare films that keep their phase. The largest gain was 0.00 J/m², or 0% of their mean surface energy.", "The records give the forms so found, but a film with no such start may have missed as much.", "In PBEsol, Quantum ESPRESSO's energies for each area differ from VASP's by 1.1% on average, in 82 of our bare films.", "On average over the 319 of our bare ZrO2 films that had both, one-shot HSE06 differs from self-consistent HSE06 by 0.2% in the energy for each area, +0.05 eV (+0.6%) in the ionisation energy and +0.12 eV (+2.4%) in the gap."], "doubts": ["Some of these results are doubtful; see the notes after them."], "thickness_at_the_crystal's_density_nm": 1.45, "r²SCAN+rVV10_phase": "Of the 56 bonds that its middle has as cut, it has broken 0, and it has made 0 new. As vectors they lie 0.39 Å from the crystal's. The coordination there is 6.5. So it keeps its phase.", "energies": {"about": "The film's energy over that of its crystal under the same strain, for the area of its two faces, so it's their mean.", "surface_energy_J_per_m2": {"r²SCAN+rVV10": 1.446, "r²SCAN": 1.205, "PBEsol": 1.191, "LDA": 1.456, "one-shot HSE06": 1.113, "PBEsol in Quantum ESPRESSO": 1.207, "spread_as_percent_of_the_main_value": 24}, "the_compound's_usual_phase": "monoclinic (P2₁/c)", "the_film's_energy_over_that_phase's_crystal_meV_per_cation": {"r²SCAN+rVV10": 483.8, "r²SCAN": 427.7, "PBEsol": 403.2, "LDA": 450.9, "one-shot HSE06": 392.9}, "its_own_crystal's_part_of_that_meV_per_cation": {"r²SCAN+rVV10": 64.1, "r²SCAN": 78.1, "PBEsol": 57.7, "LDA": 28.4, "one-shot HSE06": 69.9}}, "r²SCAN+rVV10_stress": {"about": "The film's stress beyond its crystal's, as the mean of its two faces. It's positive where a face would shrink, and x is along the cell's first axis.", "surface_stress_N_per_m": {"xx": 7.87, "yy": 3.68, "xy": -2.03}, "the_crystal's_own_GPa": {"xx": -12.56, "yy": -7.62, "xy": 2.37}}, "levels_eV": {"the_top's_vacuum_over_the_bottom's": {"r²SCAN+rVV10": 0.0, "r²SCAN": 0.0, "PBEsol": 0.0, "LDA": 0.0}, "about_the_edges": "Against the vacuum beside each face. The film's own edges are its last filled and first empty levels, wherever in the film they lie. The crystal's edges are those of the bulk, placed by the mean potential at the middle layers' cations, so they leave out surface states and confinement.", "the_film's_own_edges": {"r²SCAN+rVV10": {"top": {"ionisation_energy": 7.26, "electron_affinity": 2.75}, "bottom": {"ionisation_energy": 7.26, "electron_affinity": 2.75}, "gap": 4.51}, "one-shot HSE06": {"top": {"ionisation_energy": 8.0, "electron_affinity": 2.28}, "bottom": {"ionisation_energy": 8.0, "electron_affinity": 2.28}, "gap": 5.72}}, "the_crystal's_edges": {"r²SCAN+rVV10": {"top": {"ionisation_energy": 7.56, "electron_affinity": 3.01}, "bottom": {"ionisation_energy": 7.56, "electron_affinity": 3.01}, "gap": 4.55}, "one-shot HSE06": {"top": {"ionisation_energy": 8.3, "electron_affinity": 2.56}, "bottom": {"ionisation_energy": 8.3, "electron_affinity": 2.56}, "gap": 5.74}}}, "r²SCAN+rVV10_structure": {"about": "Coordinations are Hoppe's effective ones, with their weighted bond lengths. An anion's charge is Bader's, with its hydrogens'. A face's anions are those down to 1.2 Å under its outer layer of cations.", "space_group_within_0.05_A": "P-1", "its_cut_leaves_two_like_faces": true, "the_crystal": {"coordination": 6.7, "bond_A": 2.125, "bader_charge_e": 2.67, "anions": ["4 O on 3 cations at 2.10 Å, -1.32 e", "4 O on 4 cations at 2.18 Å, -1.35 e"]}, "layers_of_cations_from_the_top": {"coordination": [5.5, 6.5, 6.5, 6.5, 5.5], "bond_A": [2.105, 2.122, 2.122, 2.122, 2.105], "bader_charge_e": [2.64, 2.68, 2.68, 2.68, 2.64]}, "spacings_between_them_A": [2.903, 2.933, 2.933, 2.904], "their_changes_from_the_crystal's_percent": [0.1, 1.2, 1.2, 0.1], "each_face's_anions_and_any_foreign_ones_inside": {"top": ["2 O on 2 cations at 2.01 Å, -1.27 e", "4 O on 3 cations at 2.15 Å, -1.34 e", "2 O on 4 cations at 2.20 Å, -1.35 e"], "bottom": ["2 O on 2 cations at 2.01 Å, -1.27 e", "4 O on 3 cations at 2.15 Å, -1.34 e", "2 O on 4 cations at 2.20 Å, -1.35 e"]}, "cell_A": [[7.108, 0.0, 0.0], [-3.055, 6.541, 0.0], [0.0, 0.0, 27.8]], "fractional_positions": {"O": "0.3657 0.2667 0.7488; 0.9718 0.3456 0.7409; 0.5189 0.9275 0.7393; 0.9701 0.8582 0.7318; 0.5953 0.5856 0.6892; 0.1718 0.6743 0.6890; 0.6940 0.2433 0.6761; 0.1300 0.1872 0.6735; 0.7482 0.9391 0.6437; 0.3329 0.0045 0.6380; 0.8755 0.5910 0.6295; 0.3165 0.5198 0.6240; 0.5169 0.3378 0.5849; 0.9517 0.2564 0.5818; 0.4962 0.8604 0.5725; 0.0634 0.9109 0.5701; 0.1149 0.6092 0.5364; 0.6887 0.6689 0.5339; 0.2308 0.2644 0.5222; 0.6705 0.1919 0.5187; 0.8708 0.0048 0.4813; 0.3107 0.9325 0.4778; 0.8528 0.5277 0.4661; 0.4268 0.5876 0.4636; 0.4782 0.2860 0.4299; 0.0454 0.3363 0.4275; 0.5898 0.9405 0.4182; 0.0245 0.8589 0.4151; 0.2248 0.6769 0.3760; 0.6659 0.6057 0.3705; 0.2087 0.1923 0.3620; 0.7934 0.2576 0.3563; 0.4116 0.0095 0.3265; 0.8475 0.9534 0.3239; 0.3698 0.5225 0.3110; 0.9462 0.6111 0.3108; 0.5717 0.3386 0.2682; 0.0228 0.2691 0.2607; 0.5699 0.8512 0.2591; 0.1760 0.9301 0.2512", "Zr": "0.2918 0.0052 0.7140; 0.8067 0.0451 0.7138; 0.2874 0.4529 0.7076; 0.8571 0.5383 0.7045; 0.6317 0.6638 0.6104; 0.1774 0.7166 0.6071; 0.6587 0.1484 0.6051; 0.1991 0.1943 0.5995; 0.9860 0.3319 0.5035; 0.5290 0.3842 0.5013; 0.0124 0.8125 0.4987; 0.5552 0.8647 0.4965; 0.3423 0.0025 0.4005; 0.8829 0.0485 0.3949; 0.3640 0.4803 0.3929; 0.9095 0.5327 0.3896; 0.6845 0.6586 0.2955; 0.2539 0.7436 0.2924; 0.7351 0.1515 0.2862; 0.2503 0.1917 0.2860"}}, "notes_on_the_results": {"doubts": ["It may be partway to the tetragonal (P4₂/nmc) phase, whose crystal, turned and evenly strained, fits its middle better than its own does: the atoms are a root-mean-square 0.26 Å off, against 0.31."]}, "run_times": ["a search of the faces with the learned potential PET-MAD, 2 runs (60 atoms): 184 to 252 s each on 16 vCPUs (AMD EPYC).", "relaxations with the learned potential PET-MAD (60 atoms): 52 s on 8 vCPUs (AMD EPYC).", "a film's PBEsol single point in Quantum ESPRESSO (60 atoms): 624 s on 16 vCPUs (AMD EPYC).", "a crystal's PBEsol single point in Quantum ESPRESSO, 2 runs (12 atoms): 71 to 72 s each on 8 vCPUs (AMD EPYC)."]}